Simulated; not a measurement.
{"film": "TiSi2", "face": "C54-TiSi₂(131)", "precursor": "TiCpCl3", "co_reactants": ["SiH2I2"], "abbreviations": {"CpH": "cyclopentadiene, C5H6", "Cp": "cyclopentadienyl, C5H5"}, "about": "A calculated cycle of thermal atomic layer deposition (ALD), in growth on one face of the film itself, so it says nothing of nucleation on another material. Its values are calculated, and use a measurement only where they say so. The precursor and the process may never have been tried, and volatility wasn't calculated. * marks an adsorbed species, (g) a gas and (s) a solid. Formulas show which atoms are joined, and no multiple bonds.", "caveat": "In rev-vdW-DF2's tests of this slab with Cl, CO and an adatom, a finer k-mesh than the energies' moved an energy of adsorption by up to 0.01 eV (0.8%), a wider cell (where the site was the same) by 0.008 eV (0.5%), and more held layers by 0.01 eV (0.7%), where the percentages are of those energies' mean size. By rev-vdW-DF2's static energies this ending would take up more Si even at the film's Si-poor limit, so a lone fragment here binds to a face that would probably be partly covered. The film is taken to be this form of the crystal, though it may grow in another, or be amorphous.", "series": ["Thermal ALD on C54-TiSi₂(131) with SiH2I2, in which the metal's precursor changes", "Thermal ALD on C54-TiSi₂(131) from TiCpCl3, in which the co-reactant changes", "Thermal ALD from TiCpCl3 and SiH2I2, in which the film or its face changes"], "conditions": "TiCpCl3 at 10 Pa for 2 s, then SiH2I2 at 100 Pa for 10 s, each followed by 5 s in vacuum.", "method": {"slab": "The slab was cut from the crystal at rev-vdW-DF2's lattice (a = 4.805, b = 8.267, c = 8.541 Å), and is 7.5 Å thick, with its lowest 50% of atoms held and Si and Ti outermost. In rev-vdW-DF2 its surface energy is 10% above that of the lowest face that was tried, (111), at chemical potentials midway between those of the film's equilibria with its two neighbouring solids.", "dft": "Plane-wave PAW DFT in our DFT code. Each adsorbed fragment and each step was calculated alone on a slab about 11 to 14 Å wide. Learned potentials proposed poses and paths, and rev-vdW-DF2 gave the structures and the adsorbates' harmonic vibrations. r²SCAN+rVV10, optB88-vdW and RPBE are single points on those. optB88-vdW is close kin to rev-vdW-DF2, so their agreement shows little. RPBE has no dispersion, and can leave a molecule unbound on those structures, which acts as a false barrier to its landing, so its kinetics means little for bulky precursors.", "network": "The steps were listed by rule: the loss of each ligand, the scissions of small fragments, chosen transfers of H and of ligands, and the ways to volatile products. A step outside that list may be faster. A metal complex or silane that any of our cycles doses is taken only in the pose in which it lands, even where a step makes it on the face. Some have a form that is lower by 0.2 to about 2 eV, so such a step can be far too slow. A larger ligand breaks down only by the one or two routes that a rough search with the learned potential PET-MAD found easiest, and takes H in one order. That choice matters: for one Ru precursor, adding other cycles' carbon fragments cut the growth 7 to 600 times, and the precursor's own deposition thousands of times.", "rates": "Harmonic transition-state theory, on the adsorbates' own modes less a saddle's lowest, with those under 50 cm⁻¹ raised to that, and ideal gases with their full entropy. There's no tunnelling, and equivalent paths count once. Diffusion and a molecule's landing in its adsorbed state are assumed to have no barrier. An atom joins or leaves a solid, with no barrier, as a bare adatom. On a flat face a lone one usually lies well above the solid, so the last ligand may leave more easily at a real step or island. A metal atom can also do so with one of the face's O, as at a kink, and in a further run with one halogen. Either can give etching, which may or may not be real. Where DFT's layers of a compound film's own elements, or of Al or Zn, gather into islands, atoms also pass straight between those and the solids, which can speed etching as well as growth, though a step's values are a lone adatom's. Other atoms first have to leave theirs.", "simulation": "Our own mean-field rate equations, with 15 sites a nm² and nothing fitted to measurements, ran from the clean face for up to 100 cycles. Residues can go on building up for thousands, so even a growth that isn't marked as still changing may later fall, or stop. By-products never return, one with a metal, Si or B but no C or H leaves no faster than its vapour pressure in that functional allows (where it isn't also a reactant, and the calculated solids and 100 Pa of O2 can make it up; RPBE's is often many powers of ten above the others', and can give false etching), and the face keeps its structure. In a cycle, residues stay on top and block the face, and a solid that their chemical potentials favour is only noted. The precursor was also run by itself, on the steps that all its cycles on this face share, and once more with its metal's carbides, nitrides, oxides and phosphides free to grow and one atomic layer of the film within reach. Any carbon of its own can also become graphite, with no barrier, in a third such run, and in no other. In those three its own O, and its N except on a nitride, are crowded as its other fragments are. No other solid has a surface of its own, so the model can miss the growth of an oxide that ends a real window. The cycles ended sooner only where they repeated exactly, or were very slow to integrate. Any others are marked as still changing if their deposit varied by over 5% plus 0.005 atoms a nm² in the last 30, unless they swing. A swing's mean can depend on the time steps. The metal and each calculated compound of the film's two elements can grow, with no barrier to nucleation or to mixing, though a bare metal atom reaches a compound only through its pure solid, and one atomic layer of the earlier film can react in each cycle, or in the whole of a reactant's run by itself. Many windows rest on that depth. Si or B that nothing takes up stays adsorbed, so its dose limits itself by assumption. Bare foreign adatoms that are under 1e-20 a site name no solid, unless the face also holds islands of them, or bare carbon chains. A gas whose solids weren't calculated is assumed to have another halide's vapour pressure: TiI3 takes TiBr3's and TiI4 takes TiBr4's. In rev-vdW-DF2 at 300 °C, 37 pairs of one metal's like chlorides, bromides and iodides, of which at least one was under 100 Pa, differed by a mean 0.8 powers of ten (6% of the free energy of vaporisation), and Mo's and Rh's fluorides by up to 4.", "crowding": "A fragment's binding weakens as in DFT's layers of it, or of one with the same two or more atoms other than H, and steeply beyond the densest, which a small cell can make too sharp for a large ligand. Any other, and NH3, is raised by the layer's spreading pressure times its van der Waals footprint, and if it's volatile by at most its binding. Any attraction in DFT's layers is left out, unless single atoms gather into islands. A gas with a calculated vapour pressure counts as volatile above 1e-4 Pa, a sharp switch that can itself start or stop the growth. Only this cycle's own layers lend their curves, so another cycle on this face may crowd the same fragment differently. A molecule that may lie on top of the layer takes almost no room, so one that evaporates slowly can pile up past a layer. A metal complex's saddle is raised as its reactants are, and any other by the mean of its two sides. There are no hydrogen bonds between unlike species, so NH3 and H2O are hindered too much. In 5678 of our rev-vdW-DF2 calculations of a fragment or a saddle in a layer of another, made after this rule was chosen, the mean rise was 0.52 eV, and 0.80 eV by this rule, whose mean error was 0.50 eV (77% of the rises' mean size). 40% of those layers were of O, CO, Cl or F, and 75% on pure metals. A full layer can jam, since a step's products need their whole size in it, which can give a false lack of growth. Growth can be very sensitive to those sizes: making one residue 7% smaller cut one cycle's a hundredfold, and giving fragments that differ only in H their own sizes, in place of one, moved some onsets by over 200 K, in several functionals alike. The model also assumes that H crowds only H, that bare metal atoms crowd only each other, that a co-reactant's own O, N, halogen, Si, B, Al or Zn species crowd only each other (but for O beside a halide or oxide precursor), and that all the rest crowd each other. In DFT's layers those groups do crowd each other. The assumption stands in for a real layer's defects and for reactions on top of it, so the groups' amounts can add up to more than a real face holds. One further run has a single group. Where a layer was calculated in two cells, and its lone fragment binds more strongly in the wider one than in the narrower, that gain is left out, as is any smaller repulsion."}, "checks_against_measurements": ["This model missed our pass mark against published processes (70% of each outcome right, and temperatures within 50 K, better than guessing their median and 75% in order). So did an earlier version, whose cases guided its changes. It ran at its own doses, on flat faces, and is fitted to no case, but wasn't built blind to any. Growth counted, self-limited or not, at any temperature that the paper tried, unless one foreign solid stayed favoured. The figures are rev-vdW-DF2's. Its new cases are too few for a pass. Of 6 processes that grew the metal, it grew it in 3, but all of those are just old cases with one more dose. In 6 that grew an oxide or a nitride, it grew no metal, but nothing else either. For 7 precursors, its temperatures of decomposition were a mean 219 K from the published ones (42% of the absolute temperature; +162 K with its sign), or 120 K (23%; +40 K) if their carbon can become graphite, against 85 K for guessing their median. Many of the published ones are only upper bounds, and one is disputed. On the old cases, which are no test of the changes, it grew the metal in 19 of the 24 that did (RPBE in 4, and rev-vdW-DF2 in 2 if every adsorbate crowds every other), and wrongly in 3 of the 11 that didn't. It was off by 78 K (16%; +58 K) in 18 lowest reported temperatures of growth, against 47 K for guessing, and by 267 K (50%; +255 K) in 8 of decomposition, or 126 K (24%; +37 K) with graphite, against 86 K. Temperatures outside 50 to 650 °C count as those ends, and without graphite 9 of the 15 precursors didn't decompose below 650 °C. Most of the processes that grew the metal burn the ligands of Ru, Rh or Ir, and none confirms the model's growth from a chloride, or of a silicide or an aluminide.", "The model also missed our pass mark on published processes for Co, Cu, Ni, Pt, W and four nitrides, with no silicide or aluminide among them. They were listed beforehand, but the model was then changed after runs on closely related cycles, and a few weren't calculated. In rev-vdW-DF2 it grew the metal in 13 of 15 that did (7 if every adsorbate crowds every other, and 4 in RPBE), though two of those were only a Cu precursor's own decomposition. The count stayed at 13 until more of nitrogen's steps were added, which made it 14, but that came after these results had been seen, so the gain is no test. It grew the metal in just 2 of 12 more that had been set aside as poorer tests. It grew a conducting nitride in 2 of 10 that did, and only from 450 °C. Of 28 that gave an oxide, another nitride or nothing, it wrongly grew the conductor in 11 (4 with that crowding), and nothing in 14. With O₂ or O₃ as the only co-reactant, all 12 processes of Co, Cu, Ni and W really gave oxides, but it gave the metal in 7. It was off by a mean 122 K (23% of the absolute temperature; +89 K with its sign) in 11 lowest reported temperatures of growth, most of all on the nitrides, against 79 K for guessing their median. In 11 temperatures of decomposition, many only bounds and none on Cu or Ni, it was off by 264 K (51%; +264 K), or 135 K (26%; +84 K) with graphite, against 66 K. Those figures count as 650 °C the 2 that didn't grow below that, and the 7 that didn't decompose (1 with graphite).", "Against the tabulated enthalpies of 26 whole reactions of 12 precursors (halides, carbonyls and RuO₄), for each molecule of precursor, the mean absolute error was 1.57 eV (47% of the mean size) in rev-vdW-DF2, 1.59 (47%) in r²SCAN+rVV10, 1.94 (57%) in optB88-vdW and 1.76 (52%) in RPBE. Every one was too far uphill in every method, so the methods' spread doesn't show this error. VASP repeated three of them in all but RPBE, and was a further 0.05 to 0.36 eV uphill (2% to 13% of the error). In rev-vdW-DF2, 93 differences between them of over 0.3 eV (5.1 on average) were 15% off, and 95% had the right sign. So rev-vdW-DF2 missed our pass mark (0.5 eV and 15%). For 3 that burn two precursors' ligands, the mean absolute error was 5.53 eV (8.9% of the mean size) in rev-vdW-DF2, 4.46 (7.1%) in r²SCAN+rVV10, 5.67 (9.1%) in optB88-vdW and 4.88 (7.8%) in RPBE. So rev-vdW-DF2 missed our pass mark (the same).", "Against 15 barriers of small molecules on Ru, Rh, Ir and NiAl, derived from measurements (three are those of functionals that match molecular beams, one of them RPBE), the mean absolute error was 0.41 eV (46% of the mean size) in rev-vdW-DF2, 0.50 (55%) in r²SCAN+rVV10, 0.35 (39%) in optB88-vdW and 0.16 (18%) in RPBE. On average rev-vdW-DF2 put the 7 from the gas 0.56 eV (77%) too low, the 5 splittings on the surface 0.29 eV (31%) too low and the 3 recombinations 0.28 eV (22%) too high. In rev-vdW-DF2, 29 differences between them of over 0.2 eV (0.87 on average) were 58% off, and 86% had the right sign. So rev-vdW-DF2 missed our pass mark (0.2 eV and 25%, with differences under 50% off and 85% right in sign). RPBE met it. Trends between faces are barely tested. No measured case had a halogen, a precursor or a large ligand, or was on Mo or a silicide.", "Against 9 binding energies of H, O and small molecules on Ru, Rh and Ir, derived from measurements, the mean absolute error was 0.33 eV (29% of the mean size) in rev-vdW-DF2, 0.49 (43%) in r²SCAN+rVV10, 0.33 (29%) in optB88-vdW and 0.29 (25%) in RPBE. In rev-vdW-DF2, all of them were too strong. RPBE's error is mostly that of NH₃ and two alkanes, which it binds too weakly or not at all. In rev-vdW-DF2, 7 differences between them of over 0.2 eV (0.61 on average) were 25% off, and 100% had the right sign. So rev-vdW-DF2 missed our pass mark (0.2 eV and 25%, with differences under 50% off and 85% right in sign). Trends between faces are barely tested. No measured case had a halogen, a precursor or a large ligand, or was on Mo or a compound."], "this_network": {"fragments": 105, "steps": {"with a saddle": 131, "with no saddle on their lowest proposed path": 10, "with an estimated top": 4, "dropped, since a fragment of theirs falls apart by itself": 4, "left out for want of a value": 3}, "layers": 15, "left_out": ["TiCpCl3* + H* → TiCpCl2* + HCl*", "SiCl* + H* → HCl* + Si*", "SiI* + H* → HI* + Si*"]}, "how_steps_are_given": "Each functional's list is the reaction energy and the barrier (electronic, in eV), and log10 of the rate constant per second at 200, 300 and 400 °C. All are for the bare face, and count from reactants that lie apart, so crowding changes them. A rate is the constant times each reactant's coverage, and a landing's is for one site at its dose's pressure. The bonds and the prefactor are rev-vdW-DF2's, and the prefactor goes with the electronic barrier at 300 °C. The lists of fastest steps rank only scissions, chosen transfers and desorption, and not additions or most other reverse steps, which may be faster.", "cycle": {"simulation": "rev-vdW-DF2's at 400 °C", "outcome": "no growth of TiSi2, with solid C favoured", "route": "A closed route for one unit of film, which doesn't run at any useful rate. It's pieced together from the commonest steps in any of that simulation's cycles, with a preference for taking up a co-reactant and for ordinary by-products.", "net": {"reaction": "TiCpCl3(g) + 7 SiH2I2(g) → TiSi2(s) + CpH(g) + 7/2 SiI4(g) + 3/2 SiCl2(g) + 13/2 H2(g)", "electronic energy, and free energy at 200, 300 and 400 °C with each gas at 1 bar, in eV": {"rev-vdW-DF2": [2.5, 0.27, -0.14, -0.55], "r²SCAN+rVV10": [3.47, 1.25, 0.84, 0.42], "optB88-vdW": [2.99, 0.76, 0.35, -0.07], "RPBE": [3.17, 0.95, 0.54, 0.12]}, "agreement": "The functionals disagree on the sign at 300 °C, where they differ by up to 0.98 eV, or 210% of its mean size.", "by_other_methods": {"about": "Enthalpy at 298 K, partly from measurement. The gases and the solid's free atoms are in each method, in Gaussians, with rev-vdW-DF2's vibrations. The atoms condense by their elements' measured enthalpies of sublimation (CRC Handbook, 2000), and a compound forms from its elements in rev-vdW-DF2. It has no spin–orbit coupling, whose lowering of a heavy atom would put deposition further downhill. No rate or simulation uses it. Against the tabulated enthalpies of 12 reductions of gaseous halides and oxides by H₂, the mean absolute error was 0.46 eV (20% of the mean size) in ωB97M-V, 0.55 (23%) in ωB97M(2) and 0.35 (15%) in CCSD(T). So ωB97M-V missed our pass mark (0.5 eV and 15%). On the 26 reactions by which the slabs' methods were checked, the mean absolute error was 0.72 eV (21% of the mean size) in ωB97M-V, 0.85 (25%) in ωB97M(2) and 0.32 (9.4%) in CCSD(T). On the 3 that burn ligands, the mean absolute error was 1.68 eV (2.7% of the mean size) in ωB97M-V, 1.68 (2.7%) in ωB97M(2) and 0.32 (2.1%) in CCSD(T) (on the 1 that gave a value). No scored case had Rh or Ir.", "enthalpy_at_25_°C_eV": {"CCSD(T)": 2.4, "ωB97M-V": 1.94, "ωB97M(2)": 2.45}}}, "doses": [{"dose": "TiCpCl3", "sum": "TiCpCl3(g) + 3/2 Si* → Ti(cyclo[CCHCHCHCH])* + 3/2 SiCl2(g) + 1/2 H2(g)", "steps": [{"step": "TiCpCl3(g) → TiCpCl3*", "rev-vdW-DF2": [-2.83, 0.0, 3.7, 3.7, 3.7], "r²SCAN+rVV10": [-2.91, 0.0, 3.7, 3.7, 3.7], "optB88-vdW": [-2.86, 0.0, 3.7, 3.7, 3.7], "RPBE": [-0.94, 0.0, 3.7, 3.7, 3.7]}, {"step": "TiCpCl3* → TiCpCl2* + Cl*", "rev-vdW-DF2": [-1.48, 0.01, 12.2, 12.2, 12.2], "r²SCAN+rVV10": [-1.58, 0.0, 12.3, 12.3, 12.3], "optB88-vdW": [-1.52, 0.03, 12.0, 12.0, 12.1], "RPBE": [-1.76, 0.01, 12.1, 12.1, 12.1], "bonds_at_the_saddle": "Ti–Cl 2.79 Å", "log10_prefactor": 12.2}, {"step": "TiCpCl2* → TiCpCl* + Cl*", "rev-vdW-DF2": [-0.24, 0.58, 6.6, 7.7, 8.5], "r²SCAN+rVV10": [-0.2, 0.6, 6.5, 7.6, 8.4], "optB88-vdW": [-0.22, 0.56, 6.9, 7.9, 8.6], "RPBE": [-0.25, 0.52, 7.3, 8.3, 9.0], "bonds_at_the_saddle": "Ti–Cl 3.76 Å", "log10_prefactor": 12.8}, {"step": "TiCpCl* → Ti(Cp)* + Cl*", "rev-vdW-DF2": [0.8, 1.14, 0.8, 3.0, 4.5], "r²SCAN+rVV10": [0.77, 1.14, 0.9, 3.0, 4.5], "optB88-vdW": [0.76, 1.1, 1.2, 3.3, 4.8], "RPBE": [0.64, 0.99, 2.4, 4.3, 5.6], "bonds_at_the_saddle": "Ti–Cl 2.95 Å", "log10_prefactor": 13.0}, {"step": "Ti(Cp)* → Ti(cyclo[CCHCHCHCH])* + H*", "rev-vdW-DF2": [0.33, 0.92, 4.3, 5.8, 6.8], "r²SCAN+rVV10": [0.51, 1.05, 2.9, 4.7, 5.9], "optB88-vdW": [0.41, 0.97, 3.8, 5.4, 6.5], "RPBE": [0.66, 1.04, 3.1, 4.8, 6.0], "bonds_at_the_saddle": "C–H 1.71 Å", "log10_prefactor": 13.9}, {"step": "Cl* + Si* → SiCl*", "times": "3/2", "rev-vdW-DF2": [1.02, 1.03, 1.0, 3.0, 4.3], "r²SCAN+rVV10": [0.97, 0.98, 1.5, 3.3, 4.6], "optB88-vdW": [1.07, 1.07, 0.5, 2.6, 4.0], "RPBE": [0.91, 0.93, 2.1, 3.8, 5.1], "bonds_at_the_saddle": "Si–Cl 2.11 Å", "log10_prefactor": 12.0}, {"step": "SiCl* + Cl* → SiCl2*", "times": "3/2", "rev-vdW-DF2": [0.21, 0.23, 9.3, 9.7, 10.0], "r²SCAN+rVV10": [0.21, 0.23, 9.2, 9.7, 10.0], "optB88-vdW": [0.27, 0.27, 8.8, 9.3, 9.7], "RPBE": [0.42, 0.43, 7.2, 8.0, 8.5], "bonds_at_the_saddle": "Si–Cl 2.56 Å", "log10_prefactor": 11.7}, {"step": "SiCl2* → SiCl2(g)", "times": "3/2", "rev-vdW-DF2": [3.43, 3.43, -18.3, -12.2, -7.9], "r²SCAN+rVV10": [3.86, 3.86, -23.0, -16.0, -11.1], "optB88-vdW": [3.34, 3.34, -17.4, -11.4, -7.2], "RPBE": [2.53, 2.53, -8.8, -4.3, -1.1], "log10_prefactor": 18.0}, {"step": "2 H* → H2*", "times": "1/2", "rev-vdW-DF2": [0.09, 0.53, 7.7, 8.7, 9.4], "r²SCAN+rVV10": [0.08, 0.51, 8.0, 8.9, 9.5], "optB88-vdW": [0.07, 0.58, 7.2, 8.2, 9.0], "RPBE": [0.02, 0.5, 8.0, 8.9, 9.6], "bonds_at_the_saddle": "H–H 1.12 Å", "log10_prefactor": 13.3}, {"step": "H2* → H2(g)", "times": "1/2", "rev-vdW-DF2": [0.39, 0.39, 10.4, 10.9, 11.3], "r²SCAN+rVV10": [0.43, 0.43, 9.9, 10.5, 11.0], "optB88-vdW": [0.38, 0.38, 10.4, 11.0, 11.3], "RPBE": [0.17, 0.17, 12.7, 12.8, 12.9], "log10_prefactor": 14.3}]}, {"dose": "SiH2I2", "sum": "Ti(cyclo[CCHCHCHCH])* + 7 SiH2I2(g) → TiSi2(s) + CpH(g) + 7/2 SiI4(g) + 6 H2(g) + 3/2 Si*", "steps": [{"step": "SiH2I2(g) → SiH2I2*", "times": "7", "rev-vdW-DF2": [-2.29, 0.0, 4.7, 4.6, 4.6], "r²SCAN+rVV10": [-2.24, 0.0, 4.7, 4.6, 4.6], "optB88-vdW": [-2.28, 0.0, 4.7, 4.6, 4.6], "RPBE": [-0.97, 0.0, 4.7, 4.6, 4.6]}, {"step": "SiH2I2* → SiH2I* + I*, with no saddle by assumption", "times": "7", "note": "Many starts of SiH2I2* fell apart as they relaxed on the learned potential PET-MAD, so the simulation lets it split and rejoin with no saddle, beside any path that has one. DFT didn't test that.", "reaction_energy_eV": {"rev-vdW-DF2": -1.09, "r²SCAN+rVV10": -1.14, "optB88-vdW": -1.1, "RPBE": -1.15}}, {"step": "SiH2I* → SiHI* + H*", "times": "7/2", "rev-vdW-DF2": [-0.2, 0.56, 7.6, 8.5, 9.2], "r²SCAN+rVV10": [-0.37, 0.46, 8.6, 9.4, 9.9], "optB88-vdW": [-0.14, 0.6, 7.1, 8.1, 8.8], "RPBE": [-0.21, 0.51, 8.1, 8.9, 9.5], "bonds_at_the_saddle": "Si–H 2.05 Å", "log10_prefactor": 13.4}, {"step": "SiH2I* → SiH2* + I*", "times": "7/2", "note": "Its lowest proposed path had no saddle. Any further barrier is the height of a pose on that path over the lowest one.", "rev-vdW-DF2": [-0.71, 0.0, 13.0, 13.1, 13.1], "r²SCAN+rVV10": [-0.92, 0.0, 13.0, 13.1, 13.1], "optB88-vdW": [-0.72, 0.0, 13.0, 13.1, 13.1], "RPBE": [-0.81, 0.0, 13.0, 13.1, 13.1], "log10_prefactor": 13.1}, {"step": "SiHI* → SiI* + H*", "times": "7/2", "rev-vdW-DF2": [-0.04, 0.35, 9.8, 10.4, 10.8], "r²SCAN+rVV10": [0.06, 0.42, 9.1, 9.8, 10.3], "optB88-vdW": [-0.04, 0.39, 9.4, 10.1, 10.6], "RPBE": [-0.02, 0.36, 9.7, 10.4, 10.8], "bonds_at_the_saddle": "Si–H 2.06 Å", "log10_prefactor": 13.5}, {"step": "SiI* + I* → SiI2*", "times": "7/2", "note": "In DFT further bonds parted beyond its top.", "rev-vdW-DF2": [1.29, 1.29, -0.7, 1.7, 3.5], "r²SCAN+rVV10": [1.4, 1.4, -1.9, 0.8, 2.7], "optB88-vdW": [1.26, 1.26, -0.4, 2.0, 3.8], "RPBE": [1.21, 1.21, 0.1, 2.4, 4.1], "bonds_at_the_saddle": "Si–I 2.84 Å", "log10_prefactor": 13.1}, {"step": "SiI2* + I* → SiI3*", "times": "7/2", "rev-vdW-DF2": [0.37, 0.4, 8.4, 9.1, 9.6], "r²SCAN+rVV10": [0.46, 0.51, 7.2, 8.2, 8.8], "optB88-vdW": [0.44, 0.46, 7.8, 8.6, 9.2], "RPBE": [0.53, 0.56, 6.6, 7.7, 8.4], "bonds_at_the_saddle": "I–Si 3.16 Å", "log10_prefactor": 12.6}, {"step": "SiI3* + I* → SiI4(g)", "times": "7/2", "note": "No minimum was found for SiI4*, whose pieces stand for it.", "rev-vdW-DF2": [4.29, 4.29, -28.5, -20.7, -15.3], "r²SCAN+rVV10": [4.25, 4.25, -28.1, -20.4, -15.0], "optB88-vdW": [4.36, 4.36, -29.1, -21.2, -15.7], "RPBE": [2.66, 2.66, -11.1, -6.3, -3.0], "log10_prefactor": 17.1}, {"step": "SiH2* → SiH* + H*", "times": "7/2", "rev-vdW-DF2": [0.02, 0.31, 10.5, 11.0, 11.4], "r²SCAN+rVV10": [0.13, 0.35, 10.1, 10.7, 11.1], "optB88-vdW": [0.03, 0.34, 10.2, 10.7, 11.2], "RPBE": [0.09, 0.32, 10.4, 10.9, 11.3], "bonds_at_the_saddle": "Si–H 2.15 Å", "log10_prefactor": 13.7}, {"step": "SiH* → Si* + H*", "times": "7/2", "rev-vdW-DF2": [-0.06, 0.19, 11.5, 11.9, 12.1], "r²SCAN+rVV10": [-0.04, 0.22, 11.2, 11.6, 11.8], "optB88-vdW": [-0.04, 0.22, 11.2, 11.6, 11.8], "RPBE": [-0.04, 0.19, 11.6, 11.9, 12.1], "bonds_at_the_saddle": "Si–H 1.98 Å", "log10_prefactor": 13.5}, {"step": "Ti(cyclo[CCHCHCHCH])* + H* → Ti(Cp)*", "rev-vdW-DF2": [-0.33, 0.59, 7.1, 8.2, 9.0], "r²SCAN+rVV10": [-0.51, 0.53, 7.7, 8.7, 9.4], "optB88-vdW": [-0.41, 0.56, 7.4, 8.5, 9.2], "RPBE": [-0.66, 0.38, 9.3, 10.0, 10.6], "bonds_at_the_saddle": "C–H 1.71 Å", "log10_prefactor": 13.4}, {"step": "2 H* → H2*", "times": "6", "values": "as above"}, {"step": "H2* → H2(g)", "times": "6", "values": "as above"}, {"step": "TiCpCl2* → TiCl2* + (Cp)*", "note": "Its top is the highest of several saddles.", "rev-vdW-DF2": [-0.27, 1.24, 0.4, 2.6, 4.2], "r²SCAN+rVV10": [-0.16, 1.31, -0.4, 2.0, 3.7], "optB88-vdW": [-0.22, 1.23, 0.4, 2.7, 4.3], "RPBE": [-0.14, 1.33, -0.6, 1.8, 3.5], "bonds_at_the_saddle": "Ti–C 3.28 Å", "log10_prefactor": 13.5}, {"step": "(Cp)* + H* → CpH*", "rev-vdW-DF2": [0.85, 1.06, 0.7, 2.8, 4.3], "r²SCAN+rVV10": [0.83, 1.09, 0.3, 2.5, 4.0], "optB88-vdW": [0.85, 1.07, 0.6, 2.7, 4.2], "RPBE": [0.82, 1.0, 1.4, 3.4, 4.8], "bonds_at_the_saddle": "C–H 1.11 Å", "log10_prefactor": 12.1}, {"step": "CpH* → CpH(g)", "rev-vdW-DF2": [1.58, 1.58, 1.6, 4.4, 6.3], "r²SCAN+rVV10": [1.64, 1.64, 1.0, 3.9, 5.9], "optB88-vdW": [1.55, 1.55, 1.9, 4.7, 6.6], "RPBE": [0.37, 0.37, 13.0, 13.1, 13.1], "log10_prefactor": 18.3}, {"step": "TiCl2* → TiCl* + Cl*", "rev-vdW-DF2": [0.85, 1.15, 0.5, 2.7, 4.2], "r²SCAN+rVV10": [0.92, 1.27, -0.7, 1.6, 3.3], "optB88-vdW": [0.84, 1.16, 0.4, 2.6, 4.1], "RPBE": [0.79, 1.19, 0.1, 2.3, 3.9], "bonds_at_the_saddle": "Ti–Cl 3.40 Å", "log10_prefactor": 12.8}, {"step": "TiCl* → Ti* + Cl*", "rev-vdW-DF2": [0.63, 0.82, 3.6, 5.2, 6.2], "r²SCAN+rVV10": [0.68, 0.88, 3.0, 4.7, 5.8], "optB88-vdW": [0.6, 0.81, 3.7, 5.2, 6.3], "RPBE": [0.62, 0.87, 3.2, 4.8, 5.9], "bonds_at_the_saddle": "Ti–Cl 5.00 Å", "log10_prefactor": 12.4}, {"step": "Ti(Cp)* + Cl* → TiCpCl*", "rev-vdW-DF2": [-0.8, 0.34, 8.6, 9.3, 9.8], "r²SCAN+rVV10": [-0.77, 0.37, 8.3, 9.1, 9.6], "optB88-vdW": [-0.76, 0.34, 8.6, 9.3, 9.8], "RPBE": [-0.64, 0.35, 8.5, 9.2, 9.7], "bonds_at_the_saddle": "Ti–Cl 2.95 Å", "log10_prefactor": 12.3}, {"step": "TiCpCl* + Cl* → TiCpCl2*", "rev-vdW-DF2": [0.24, 0.82, 3.3, 4.9, 6.0], "r²SCAN+rVV10": [0.2, 0.8, 3.5, 5.1, 6.1], "optB88-vdW": [0.22, 0.78, 3.7, 5.2, 6.3], "RPBE": [0.25, 0.77, 3.8, 5.3, 6.3], "bonds_at_the_saddle": "Ti–Cl 3.76 Å", "log10_prefactor": 12.1}, {"step": "Ti* → Ti(s)", "reaction_energy_eV": {"rev-vdW-DF2": -0.28, "r²SCAN+rVV10": -0.21, "optB88-vdW": -0.27, "RPBE": -0.27}}, {"step": "1/2 Ti(s) + Si* → 1/2 TiSi2(s)", "times": "2", "reaction_energy_eV": {"rev-vdW-DF2": -0.21, "r²SCAN+rVV10": -0.22, "optB88-vdW": -0.13, "RPBE": -0.18}}]}]}, "competing_reactions": {"fastest_steps_of_each_reactant_and_ligand": {"TiCpCl3*": [{"step": "TiCpCl3* → TiCpCl2* + Cl*", "values": "as above"}, {"step": "TiCpCl3* + Si* → TiCpCl2* + SiCl*", "rev-vdW-DF2": [-0.46, 0.63, 5.4, 6.6, 7.4], "r²SCAN+rVV10": [-0.61, 0.69, 4.7, 6.0, 6.9], "optB88-vdW": [-0.46, 0.65, 5.2, 6.4, 7.3], "RPBE": [-0.84, 0.57, 6.0, 7.1, 7.8], "bonds_at_the_saddle": "Ti–Cl 3.85 Å, Cl–Si 2.70 Å", "log10_prefactor": 12.1}, {"step": "TiCpCl3* → TiCl3* + (Cp)*", "note": "Its top is the highest of several saddles.", "rev-vdW-DF2": [-1.58, 1.11, 1.9, 3.9, 5.3], "r²SCAN+rVV10": [-1.63, 1.2, 0.9, 3.1, 4.6], "optB88-vdW": [-1.57, 1.12, 1.8, 3.7, 5.1], "RPBE": [-1.74, 1.23, 0.6, 2.8, 4.4], "bonds_at_the_saddle": "Ti–C 3.60 Å", "log10_prefactor": 13.6}, {"step": "TiCpCl3* → TiCpCl3(g)", "rev-vdW-DF2": [2.83, 2.83, -11.2, -6.2, -2.6], "r²SCAN+rVV10": [2.91, 2.91, -12.2, -6.9, -3.3], "optB88-vdW": [2.86, 2.86, -11.6, -6.5, -2.9], "RPBE": [0.94, 0.94, 8.9, 10.4, 11.5], "log10_prefactor": 18.7}], "SiH2I2*": [{"step": "SiH2I2* → SiH2I* + I*", "rev-vdW-DF2": [-1.09, 0.08, 11.6, 11.7, 11.8], "r²SCAN+rVV10": [-1.14, 0.04, 12.1, 12.1, 12.2], "optB88-vdW": [-1.1, 0.1, 11.4, 11.6, 11.7], "RPBE": [-1.15, 0.07, 11.8, 11.9, 12.0], "bonds_at_the_saddle": "I–Si 3.33 Å", "log10_prefactor": 12.5}, {"step": "SiH2I2* → SiHI2* + H*", "rev-vdW-DF2": [-0.53, 0.33, 10.3, 10.9, 11.2], "r²SCAN+rVV10": [-0.53, 0.36, 10.1, 10.6, 11.1], "optB88-vdW": [-0.48, 0.4, 9.6, 10.3, 10.7], "RPBE": [-0.51, 0.37, 10.0, 10.6, 11.0], "bonds_at_the_saddle": "Si–H 2.12 Å", "log10_prefactor": 13.8}, {"step": "SiH2I2* → SiH2I2(g)", "rev-vdW-DF2": [2.29, 2.29, -6.8, -2.7, 0.1], "r²SCAN+rVV10": [2.24, 2.24, -6.3, -2.3, 0.5], "optB88-vdW": [2.28, 2.28, -6.8, -2.7, 0.2], "RPBE": [0.97, 0.97, 7.2, 8.8, 10.0], "log10_prefactor": 17.4}], "(Cp)*": [{"step": "(Cp)* → cyclo[CCHCHCHCH]* + H*", "rev-vdW-DF2": [0.13, 1.44, -1.1, 1.3, 2.9], "r²SCAN+rVV10": [0.13, 1.53, -2.1, 0.5, 2.3], "optB88-vdW": [0.15, 1.53, -2.1, 0.5, 2.3], "RPBE": [0.32, 1.64, -3.3, -0.5, 1.4], "bonds_at_the_saddle": "C–H 1.67 Å", "log10_prefactor": 13.9}]}, "the_precursor_alone": {"about": "One dose and purge of the precursor on the clean face at 400 °C, in rev-vdW-DF2's simulation.", "gases_given_off_less_taken_up_per_nm2": {"TiCpCl3(g)": -2.9, "H2(g)": 2.1, "TiCl4(g)": 1.9, "HCl(g)": 0.03}, "left_on_each_nm2": {"Si*": 3.8, "cyclo[CCCHCHCH]*": 1.1, "TiCpCl*": 0.98, "C2*": 0.79, "cyclo[CH(Si)CHCHCHCH]*": 0.34, "CCHC*": 0.12}, "one_of_its_routes": "TiCpCl3(g) → 1/3 TiCpCl* + 2/3 TiCl4(g) + 2/3 cyclo[CCCHCHCH]* + 2/3 H2(g)", "steps": [{"step": "TiCpCl3(g) → TiCpCl3*", "values": "as above"}, {"step": "TiCpCl3* → TiCpCl2* + Cl*", "values": "as above"}, {"step": "TiCpCl2* → TiCpCl* + Cl*", "times": "1/3", "values": "as above"}, {"step": "TiCpCl2* → TiCl2* + (Cp)*", "times": "2/3", "values": "as above"}, {"step": "(Cp)* → cyclo[CCHCHCHCH]* + H*", "times": "2/3", "values": "as above"}, {"step": "cyclo[CCHCHCHCH]* → cyclo[CCCHCHCH]* + H*", "times": "2/3", "rev-vdW-DF2": [0.05, 0.95, 4.8, 6.3, 7.3], "r²SCAN+rVV10": [0.01, 0.94, 4.9, 6.4, 7.4], "optB88-vdW": [0.09, 1.03, 3.9, 5.5, 6.7], "RPBE": [0.23, 1.13, 2.9, 4.7, 6.0], "bonds_at_the_saddle": "C–H 1.44 Å", "log10_prefactor": 14.6}, {"step": "TiCl2* + Cl* → TiCl3*", "times": "2/3", "rev-vdW-DF2": [0.17, 0.89, 2.9, 4.5, 5.7], "r²SCAN+rVV10": [0.11, 0.93, 2.4, 4.1, 5.4], "optB88-vdW": [0.17, 0.94, 2.3, 4.0, 5.3], "RPBE": [0.16, 1.04, 1.3, 3.2, 4.6], "bonds_at_the_saddle": "Ti–Cl 3.29 Å", "log10_prefactor": 12.3}, {"step": "TiCl3* + Cl* → TiCl4*, with no saddle by assumption", "times": "2/3", "note": "Many starts of TiCl4* fell apart as they relaxed on the learned potential PET-MAD, so the simulation lets it split and rejoin with no saddle, beside any path that has one. DFT didn't test that.", "reaction_energy_eV": {"rev-vdW-DF2": 1.0, "r²SCAN+rVV10": 1.05, "optB88-vdW": 1.11, "RPBE": 1.45}}, {"step": "TiCl4* → TiCl4(g)", "times": "2/3", "rev-vdW-DF2": [3.29, 3.29, -16.9, -11.0, -6.9], "r²SCAN+rVV10": [3.49, 3.49, -19.1, -12.8, -8.4], "optB88-vdW": [3.26, 3.26, -16.6, -10.7, -6.6], "RPBE": [1.53, 1.53, 1.8, 4.4, 6.3], "log10_prefactor": 17.9}, {"step": "2 H* → H2*", "times": "2/3", "values": "as above"}, {"step": "H2* → H2(g)", "times": "2/3", "values": "as above"}]}, "by_thermodynamics": {"about": "Each reactant's most favourable overall reaction by itself or with the film, whatever its rate, among the calculated solids and this network's gases, by rev-vdW-DF2's free energy at 300 °C.", "TiCpCl3": {"reaction": "19/12 TiSi2(s) + TiCpCl3(g) → 19/6 SiC(s) + 11/6 TiC(s) + 3/4 TiCl4(g) + 5/2 H2(g)", "electronic energy, and free energy at 200, 300 and 400 °C with each gas at 1 bar, in eV": {"rev-vdW-DF2": [-2.31, -3.86, -4.05, -4.25], "r²SCAN+rVV10": [-2.66, -4.21, -4.41, -4.6], "optB88-vdW": [-2.83, -4.38, -4.57, -4.77], "RPBE": [-0.76, -2.31, -2.51, -2.7]}, "agreement": "The functionals agree on the sign at 300 °C, where they differ by up to 2.06 eV, or 53% of its mean size."}, "SiH2I2": {"reaction": "1/2 TiSi2(s) + SiH2I2(g) → 2 Si(s) + 1/2 TiI4(g) + H2(g)", "electronic energy, and free energy at 200, 300 and 400 °C with each gas at 1 bar, in eV": {"rev-vdW-DF2": [-0.34, -0.53, -0.57, -0.6], "r²SCAN+rVV10": [-0.32, -0.51, -0.55, -0.59], "optB88-vdW": [-0.55, -0.74, -0.78, -0.82], "RPBE": [-0.18, -0.37, -0.41, -0.44]}, "agreement": "The functionals agree on the sign at 300 °C, where they differ by up to 0.37 eV, or 64% of its mean size."}}, "decomposition_in_the_gas": {"method": "Single points in Gaussian bases in our DFT code, on PBE0-D3(BJ) structures, for the single steps that a search with the learned potential OrbMol-v2 found likeliest. Saddles have transition-state theory's rates, and bonds that break without one a ceiling, from rejoining at every collision. The rates are for 10 Pa of the vapour in 100 Pa of N2, and are forward ones alone, so less is lost where the products rejoin. Surfaces, chains and routes of several steps aren't counted, and can be far faster. Against 5 measured rates of silanes' and aluminium alkyls' eliminations at high pressure, the rates were off by a mean factor of 18.1 in ωB97M-V, 19.8 in PBE0-D3(BJ) and 86.0 in r²SCAN-D4. As free-energy barriers, in ωB97M-V, 8 differences between them of over 0.2 eV (0.68 on average) were 29% off, and 100% had the right sign. So ωB97M-V missed our pass mark (tenfold, with differences under 50% off and 85% right in sign). No transition metal's rate was checked, nor the slowing at low pressure. These rates aren't in the simulation.", "TiCpCl3": {"fastest_at_400_°C": "TiCpCl3 → TiCl3 + Cp", "doubts": ["Some of these results are doubtful; see the notes after them."], "log10 of a ceiling on the calculated channels' forward rate per second at 200, 300 and 400 °C": {"ωB97M-V": [-12.3, -6.8, -3.0], "PBE0-D3(BJ)": [-13.6, -7.9, -3.9], "r²SCAN-D4": [-15.0, -9.1, -4.9], "ωB97M(2)": [-17.0, -10.7, -6.3], "CCSD(T)": [-16.8, -10.5, -6.1]}, "notes_on_the_results": {"doubts": ["ωB97M-V's energy of TiCpCl3 → TiCl3 + Cp is 40 kJ/mol below CCSD(T)'s 346 (both electronic), so the main value is unsure."]}}, "SiH2I2": {"fastest_at_400_°C": "SiH2I2 → SiHI + HI", "log10 of the calculated channels' forward rate per second at 200, 300 and 400 °C": {"ωB97M-V": [-13.2, -8.7, -5.7], "PBE0-D3(BJ)": [-14.2, -9.5, -6.2], "r²SCAN-D4": [-14.1, -9.3, -6.1], "ωB97M(2)": [-13.8, -9.3, -6.1], "CCSD(T)": [-13.5, -9.0, -5.8]}}}}, "simulated_growth": {"about": "Simulated every 25 °C. Growth is the metal's atoms a nm² in the last cycle, and counts from 0.15. It's unlimited, as in chemical vapour deposition, if it's over 30 or if a dose of the precursor by itself still deposits over a quarter as much after 200 to 1,900 s of it, on the shared steps, which lack any traps or routes that this cycle's add. That deposit may then still be changing, by tenfold or more. What one reactant deposits otherwise is named at about that share, and etching is a net loss of the metal. Such rates assume an endless supply of gas. Self-limited growth needn't be saturated, since the cycle may clear the residues that stop a reactant by itself. A window is where growth is self-limited, the metal's share of the deposit is within 9 at.% of the film's, the precursor doesn't go on depositing with its residues, and no foreign solid is named. One is named only if it's favoured at the end of every dose (in unlimited growth, of the precursor's), among the elements and the incomplete set of compounds, nearly all binary, that were calculated. The face also has to hold over one atom a nm² of each of its foreign elements, even if only in whole ligands, so a solid may be favoured within a window too. Of several, the one that gains most for each of its atoms is named, though another may be more stable. All four functionals put every checked deposition from a halide, a carbonyl or RuO4 too far uphill, by about half of its enthalpy's mean size, so a lack of growth, or etching, may be false even where they agree.", "doubt": "The precursor's carbon has no sink in the model's main runs, so any that stays shuts the face, and limits the growth by assumption. A lack of deposition by the precursor alone, or a window's upper end, is therefore no sign that it's stable. In the other limit, if its carbon can also become graphite with no barrier, which may be too easy, the precursor alone first goes on depositing at 425 °C in rev-vdW-DF2. Only bare C atoms and chains become graphite, so any other fragments can jam the face, and delay that by over 100 K. Near or below the simulated amounts of Si*, DFT's layers rebuild the face or react, so their saturation is unsure, and a real face may go on reacting.", "rev-vdW-DF2": {"outcomes": {"50 °C": "no growth of TiSi2", "75 to 375 °C": "no growth of TiSi2, with solid SiC favoured", "400 °C": "no growth of TiSi2, with solid C favoured", "425 to 650 °C": "no growth of TiSi2, with solid SiC favoured"}, "°C": [100, 150, 200, 250, 300, 350, 400], "Ti in a cycle": [0, 0, 0, 0, 0, 0.0081, 0], "Si in a cycle": [0, 0, 0, 0, 0, 0.016, 0], "Ti from the precursor alone, with no sink for its carbon": [0, 0, 0, 0, 0, 0.0098, 0], "Ti from the precursor alone, if its residues can form solids, and its carbon graphite, with no barrier": [0, 0, 0, 0, 0, 0, 0.092], "C left in broken ligands by its first dose": [0.033, 1.7, 3.6, 5.9, 6.2, 8.1, 9.8], "at_400_°C_where_the_cycles_give_no_growth": {"left_on_each_nm2": {"Si*": 14, "C2*": 8.0, "CCHC*": 0.11}, "most_limiting_step": "None was confirmed. Making CHC* + H* → C2H2* ten times faster both ways raises the growth a few cycles later from 0.00017 to 0.00069, the most of 1 tried that pile up no residue, but that gain fades. Over the last 20 of 200 more cycles the mean growth is 1.9e-05 with that haste, and 7.5e-06 without. No other step was followed so long."}}, "r²SCAN+rVV10": {"outcomes": {"50 to 75 °C": "no growth of TiSi2", "100 to 650 °C": "no growth of TiSi2, with solid SiC favoured"}, "°C": [100, 150, 200, 250, 300, 350, 400], "Ti in a cycle": [0, 0, 0, 0, 0, 0, 0.01], "Si in a cycle": [0, 0, 0, 0, 0, 0, 0.02], "Ti from the precursor alone, with no sink for its carbon": [0, 0, 0, 0, 0, 0, 0.017], "Ti from the precursor alone, if its residues can form solids, and its carbon graphite, with no barrier": [0, 0, 0, 0, 0, 0, 0.013], "C left in broken ligands by its first dose": [0, 0.014, 3.9, 3.8, 5.3, 4.9, 6.3], "at_400_°C_where_the_cycles_give_no_growth": {"left_on_each_nm2": {"Si*": 14, "C2*": 5.9, "TiCpCl*": 0.37, "CCHC*": 0.32}, "most_limiting_step": "The face is still slowly filling with C, of which the doses remove less than they bring."}}, "optB88-vdW": {"outcomes": {"50 °C": "no growth of TiSi2", "75 to 475 °C": "no growth of TiSi2, with solid SiC favoured", "500 to 650 °C": "self-limited growth, with solid SiC favoured"}, "°C": [100, 150, 200, 250, 300, 350, 400], "Ti in a cycle": [0, 0, 0, 0, 0, 0, 0.021], "Si in a cycle": [0, 0, 0, 0, 0, 0.0078, 0.042], "Ti from the precursor alone, with no sink for its carbon": [0, 0, 0, 0, 0, 0, 0.017], "Ti from the precursor alone, if its residues can form solids, and its carbon graphite, with no barrier": [0, 0, 0, 0, 0, 0, 0.085], "C left in broken ligands by its first dose": [0.049, 2.3, 2.8, 6.7, 6.0, 7.6, 8.6], "at_400_°C_where_the_cycles_give_no_growth": {"left_on_each_nm2": {"Si*": 14, "C2*": 5.5, "CCHC*": 1.5, "CCHCHC*": 0.076}, "most_limiting_step": "C2H2* → C2H2(g), in the dose and purge of SiH2I2. Its barrier on the bare face is 2.84 eV. Made ten times faster both ways, it raises the growth a few cycles later from 0.021 to 0.057, the most of 40 tried that pile up no residue. Over the last 20 of 200 more cycles the mean growth is 0.06 with that haste, and 0.021 without."}}, "RPBE": {"outcomes": {"50 to 100 °C": "no growth of TiSi2", "125 to 425 °C": "no growth of TiSi2, with solid SiC favoured", "450 to 650 °C": "self-limited growth, with solid SiC favoured"}, "°C": [100, 150, 200, 250, 300, 350, 400], "Ti in a cycle": [0, 0, 0, 0, 0, 0.011, 0.095], "Si in a cycle": [0, 0, 0, 0, 0.0079, 0.023, 0.19], "Ti from the precursor alone, with no sink for its carbon": [0, 0, 0, 0, 0, 0, 0.027], "Ti from the precursor alone, if its residues can form solids, and its carbon graphite, with no barrier": [0, 0, 0, 0, 0, 0, 0.029], "C left in broken ligands by its first dose": [0, 0.3, 0.069, 0.21, 2.3, 4.5, 5.1], "at_400_°C_where_the_cycles_give_no_growth": {"left_on_each_nm2": {"Si*": 13, "cyclo[CCCHCHCH]*": 1.8, "SiI*": 0.16}, "most_limiting_step": "CCHCHCHC* → CHCHCHC* + C*, in the dose and purge of SiH2I2. Its barrier on the bare face is 1.89 eV. Made ten times faster both ways, it raises the growth a few cycles later from 0.095 to 0.22, the most of 42 tried that pile up no residue. Over the last 20 of 200 more cycles the mean growth is 0.22 with that haste, and 0.095 without."}}, "rev-vdW-DF2, if every adsorbate crowds every other": {"50 to 250 °C": "no growth of TiSi2", "275 to 325 °C": "no growth of TiSi2, with solid SiC favoured", "350 to 650 °C": "no growth of TiSi2"}, "rev-vdW-DF2, if a metal atom can join or leave the film with one halogen, as at a kink": {"50 °C": "no growth of TiSi2", "75 to 375 °C": "no growth of TiSi2, with solid SiC favoured", "400 °C": "no growth of TiSi2, with solid C favoured", "425 to 650 °C": "no growth of TiSi2, with solid SiC favoured"}}, "one_simulated_cycle": {"about": "Cycle 100 of rev-vdW-DF2's simulation at 400 °C, on each nm². Only the largest amounts are given.", "doses": [{"dose": "TiCpCl3", "gases_given_off_less_taken_up": {"H2(g)": 0.015}, "left_after_its_purge": {"Si*": 14, "C2*": 8.0, "CCHC*": 0.091}, "change_in_solids": {}}, {"dose": "SiH2I2", "gases_given_off_less_taken_up": {"SiH2I2(g)": -0.23, "SiI2(g)": 0.22, "H2(g)": 0.21}, "left_after_its_purge": {"Si*": 14, "C2*": 8.0, "CCHC*": 0.11}, "change_in_solids": {}}]}, "simulated_window_up_to_400_°C": {"rev-vdW-DF2": "none", "r²SCAN+rVV10": "none", "optB88-vdW": "none", "RPBE": "none", "agreement": "No functional has one.", "rev-vdW-DF2, if every adsorbate crowds every other": "none", "rev-vdW-DF2, if the steps whose tops weren't found have no barrier": "none", "rev-vdW-DF2, if a metal atom can join or leave the film with one halogen, as at a kink": "none"}}